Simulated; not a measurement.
{"formula": "Ag2RhF6", "space_group": "P4_2/mnm", "property": "pair of antisites", "of": {"defect": "Ag and Rh on each other's sites", "charge": 0}, "method": {"name": "r²SCAN supercell, relaxed in a fixed cell", "program": "dft", "known_error": "It wasn't checked against measurement; in our tests larger cells changed it by up to 0.52 eV, and may change it by more where the two atoms aren't neighbours or leave their sites."}, "notes": ["Two nearby atoms of unlike elements, from among Ag and Rh, were exchanged in a ferromagnetic supercell of 72 atoms that repeats every 10.1 Å, and all atoms were relaxed in the fixed cell.", "The remaining notes are on the crystal's structure and ground state.", "Without a U, r²SCAN can turn an insulating oxide or halide with moments into a metal.", "r²SCAN can give a metal moments that are too large, or that the real one lacks, and can choose the wrong order."], "caution": "The crystal's structure or ground state is in some doubt; see the notes after the results.", "values": {"energy_to_exchange_two_nearby_atoms_eV": 1.06}, "structure": {"cell": {"a": 5.062, "c": 10.425}, "sites": [["Ag", "4e", 0, 0, 0.3369], ["Rh", "2a", 0, 0, 0], ["F", "4f", 0.2708, 0.2708, 0], ["F", "8j", 0.3196, 0.3196, 0.3592]], "relaxed_in": "r²SCAN", "starting_structure": "a calculated one from the Open Quantum Materials Database"}, "ground_state": {"method": "r²SCAN", "program": "dft", "energy_above_hull_meV_per_atom": 0, "magnetic_order": "ferromagnetic"}, "notes_on_the_results": {"notes": ["The cheapest pair is Ag–Rh (3.51 Å), whose exchange takes 1.06 eV.", "The mean distance to the atoms that were nearest to each site goes from 2.36 to 2.00 Å with Rh on Ag's site (6 F) and from 1.95 to 2.27 Å with Ag on Rh's site (6 F, which end at 2.04 to 2.46 Å). The distances that shorten by 0.4 Å or more, to under 3.6 Å, are 2 F–Rh from 2.42 to 1.95 Å, 1 F–F from 3.28 to 2.78 Å, 4 F–F from 3.48 to 2.79 Å, 4 F–F from 3.48 to 2.95 Å and 2 F–F from 3.76 to 2.96 Å. In all, 2 F move by 0.8 Å.", "The exchanged atoms' moments: Rh +0.0 μB, against +0.4 on its own site. Each is counted in a sphere whose size follows the atom's shortest bond, so part of a change can come from that. It changes the crystal's net moment by −2.07 μB.", "A learned potential (PET-OMat) finds the crystal itself ready to distort, which may be its own error, so DFT started from the undistorted crystal. Other minima weren't looked for, and one may be lower. Also relaxed: Ag–Rh (3.96 Å), 0.41 eV higher. That comparison is only on the relaxation's coarser k-points.", "The remaining notes are on the crystal's structure and ground state.", "The ground state leaves out spin–orbit coupling, which is strong on Rh, and can change or remove the moments, and with them the order and any gap."]}, "run_times": {"this_property": ["The learned potential PET-OMat, relaxations of a supercell with an antisite pair (72 atoms, 2 defect positions): 66 s on 16 vCPUs (AMD EPYC).", "r²SCAN relaxation in a fixed cell, 3 runs (72 atoms, 3×3×3 k-mesh, spin-polarised): from 2.1 min (6 steps) to 7.8 min (11 steps) on 16 vCPUs, summing to 15 min.", "r²SCAN single point, 10 runs (spin-polarised): from 42 s (18 atoms, 512 k-points) to 4.8 min (72 atoms, 128 k-points) on 16 vCPUs, summing to 18 min.", "r²SCAN single point (18 atoms, 108 k-points, spin-polarised): 43 s on 4 vCPUs (AMD EPYC).", "Together these used 9.3 vCPU-hours.", "Its runs, timed or not, include those on the perfect crystal."]}}